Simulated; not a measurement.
{"material": "Pd(111) on Mo₂N(101) (anti-anatase structure)", "family": "metal films on ceramics with which they would react", "design": {"metal": "Pd(111)", "substrate": "Mo2N(101)"}, "interface": "Pd(111) on Mo₂N(101) (anti-anatase structure)", "metal_structure": "fcc", "model": "A clean film on a clean face, at 0 K. It is strained to a common cell with at least six of its atoms to a layer, and never to a smaller one or a multiple of that, even where the two lattices match, so it usually meets the face at many different sites. The work of adhesion is the work to part them, or twice the metal's surface energy if that is less. The contact angle follows from it by the Young–Dupré equation.", "method": "r²SCAN+rVV10 with PAW at 450 eV, in the DFT code. The learned potential PET-MAD searched for the face's reconstruction and the film's placing, and DFT relaxed the lowest that it found, with the ceramic's lower half held and the film's outer layers rigid. There is no dipole correction. The metal's surface energy is for the film's own strain, by r²SCAN+rVV10, with its own PAW datasets and a smooth cutoff centred on 390 eV. The crystal was strained in the plane as the film is, and its planes' spacing was relaxed. A slab of eight such planes, with one cell in the plane and so no room to reconstruct, was relaxed along its normal, and counted from that crystal. Left free, its planes had moved sideways by under 0.5 Å. With no strain that method gives 1.90 J/m², against 1.89 at 450 eV in the DFT code. Each material's crystal, the ceramic's surface energy and an insulator's band edges were calculated once beforehand, and aren't among this design's timed runs. The crystals and edges are from the DFT code, and a surface energy whose method isn't given above is from the DFT code.", "check_against_measurements": {"summary": "This method failed its check. On 45 pairs that would react, changes in the work of adhesion were 1.3 J/m² from those of liquid drops, mostly read at second hand, where 0.45 was allowed and predicting none gives 0.94. Under half of the large changes had the right sign. The drops' works were divided by 0.78, for temperature. A real drop lies on the products of its reaction, while this film lies on the unreacted crystal. The angle was not scored, and the height and any barrier are unchecked.", "properties": {}}, "caution": "Some of these results are doubtful; see the notes after them.", "work_of_adhesion_J_per_m2": 3.54, "work_to_part_J_per_m2": 3.54, "work_to_part_before_sides_relax_J_per_m2": 3.87, "work_to_part_by_PET_MAD_J_per_m2": 2.96, "given_back_as_sides_relax_J_per_m2": {"film": 0.13, "ceramic": 0.21}, "contact_angle_degrees": 36, "metal_surface_energy_J_per_m2": 1.95, "ceramic_surface_energy_mean_of_both_faces_J_per_m2": 2.63, "first_layer_above_highest_ceramic_atom_angstrom": 1.86, "first_layer_to_nearest_ceramic_atom": {"Pd–Mo": {"least_angstrom": 2.48, "mean_angstrom": 2.62, "film_atoms": 11, "film_atoms_near_the_least": 11, "near_means_within_angstrom": 0.35}, "Pd–N": {"least_angstrom": 2.04, "mean_angstrom": 2.58, "film_atoms": 11, "film_atoms_near_the_least": 4, "near_means_within_angstrom": 0.35}}, "in_the_top_angstrom_of_a_cell_of_the_bare_face": "1 N and 1 Mo", "area_angstrom2": 76.2, "film_principal_strains": [0.0426, 0.0135], "angle_as_laid_between_film_shortest_in_plane_bond_and_face_shortest_repeat_degrees": 26.0, "k_mesh": [5, 2, 1], "crystals": ["Mo₂N is indexed in I41/amd, with a = 4.248 Å, c = 7.903 Å, as DFT relaxed it. It started from the Crystallography Open Database's entry 1541975, which PET-MAD relaxed first."], "structure_relaxed_by_PET_MAD": {"cell_angstrom": [[-3.146, 3.839, 0.0], [-10.416, -11.518, 0.0], [0.0, 0.0, 29.751]], "elements": ["Mo", "Mo", "Mo", "Mo", "N", "N", "N", "N", "N", "N", "N", "N", "Mo", "Mo", "Mo", "Mo", "Mo", "Mo", "Mo", "Mo", "Mo", "Mo", "Mo", "Mo", "Mo", "Mo", "Mo", "Mo", "N", "N", "N", "N", "N", "N", "N", "N", "Mo", "Mo", "Mo", "Mo", "Mo", "Mo", "Mo", "Mo", "Mo", "Mo", "Mo", "Mo", "Mo", "Mo", "Mo", "Mo", "N", "N", "N", "N", "N", "N", "N", "N", "Mo", "Mo", "Mo", "Mo", "Mo", "Mo", "Mo", "Mo", "Mo", "Mo", "Mo", "Mo", "Pd", "Pd", "Pd", "Pd", "Pd", "Pd", "Pd", "Pd", "Pd", "Pd", "Pd", "Pd", "Pd", "Pd", "Pd", "Pd", "Pd", "Pd", "Pd", "Pd", "Pd", "Pd", "Pd", "Pd", "Pd", "Pd", "Pd", "Pd", "Pd", "Pd", "Pd", "Pd", "Pd", "Pd", "Pd", "Pd", "Pd", "Pd", "Pd", "Pd", "Pd", "Pd", "Pd", "Pd"], "positions_angstrom": [[-8.996, -7.499, 5.693], [-7.178, -3.659, 5.693], [-0.397, 0.18, 5.693], [-5.361, 0.18, 5.693], [-8.086, -5.582, 5.5], [-6.268, -1.743, 5.5], [-9.904, -9.421, 5.5], [-4.451, 2.096, 5.5], [-10.679, -6.705, 6.407], [-8.862, -2.866, 6.407], [-2.081, 0.973, 6.407], [-3.898, -2.866, 6.407], [-9.726, -4.809, 6.519], [-4.762, -4.809, 6.519], [-11.544, -8.648, 6.519], [-2.945, -0.969, 6.519], [-9.121, -9.79, 7.386], [-7.304, -5.95, 7.386], [-3.668, 1.728, 7.386], [-5.486, -2.111, 7.386], [-9.613, -7.211, 8.244], [-7.795, -3.372, 8.244], [-1.014, 0.467, 8.244], [-5.978, 0.467, 8.244], [-10.236, -4.564, 9.161], [-5.272, -4.564, 9.161], [-12.053, -8.403, 9.161], [-3.454, -0.724, 9.161], [-11.258, -6.432, 9.241], [-6.294, -6.432, 9.241], [-2.659, 1.246, 9.241], [-4.476, -2.593, 9.241], [-8.774, -7.596, 10.17], [-6.956, -3.756, 10.17], [-0.175, 0.083, 10.17], [-5.139, 0.083, 10.17], [-7.953, -5.634, 10.222], [-6.135, -1.795, 10.222], [-9.77, -9.474, 10.222], [-4.318, 2.044, 10.222], [-10.457, -6.768, 11.136], [-8.639, -2.979, 11.175], [-1.882, 0.89, 11.176], [-3.683, -2.956, 11.188], [-7.774, -8.085, 12.027], [-5.886, -4.286, 12.026], [-12.718, -8.068, 12.018], [-4.099, -0.423, 12.032], [-8.527, -5.355, 12.91], [-6.668, -1.562, 12.942], [-10.413, -9.125, 12.889], [-1.746, -1.495, 12.928], [-9.464, -7.258, 12.925], [-7.558, -3.506, 12.935], [-0.848, 0.41, 12.917], [-5.778, 0.371, 12.941], [-11.44, -5.437, 15.632], [-5.811, -5.534, 15.645], [-2.222, 2.443, 15.61], [-4.119, -1.536, 15.625], [-11.116, -6.43, 13.863], [-6.015, -6.65, 13.957], [-2.408, 1.198, 14.001], [-4.226, -2.721, 13.985], [-8.663, -7.523, 14.754], [-6.612, -3.999, 14.746], [-13.504, -7.618, 14.716], [-4.838, 0.032, 14.729], [-9.484, -5.082, 15.526], [-7.032, -1.567, 15.536], [-10.708, -9.063, 15.536], [-2.194, -1.359, 15.524], [-7.203, 5.107, 17.442], [-4.43, 4.087, 17.434], [-9.415, 3.557, 17.587], [-6.86, 2.389, 17.659], [-8.512, -2.107, 17.638], [-9.009, 0.704, 17.424], [-10.489, -3.92, 17.636], [-11.074, -1.083, 17.52], [-12.435, -5.861, 17.558], [-13.043, -3.114, 17.457], [-15.448, -4.739, 17.624], [-5.077, 2.575, 19.754], [-5.557, 5.31, 19.801], [-7.307, 0.85, 19.829], [-7.762, 3.666, 19.836], [-9.457, -0.854, 19.823], [-9.937, 1.916, 19.786], [-11.604, -2.655, 19.807], [-12.074, 0.154, 19.84], [-13.765, -4.459, 19.764], [-11.064, -5.5, 19.83], [-13.292, -7.219, 19.792], [-6.108, 3.838, 22.004], [-3.445, 2.791, 22.004], [-8.288, 2.093, 22.004], [-5.625, 1.046, 22.004], [-10.468, 0.348, 22.004], [-7.804, -0.699, 22.004], [-12.647, -1.397, 22.004], [-9.984, -2.444, 22.004], [-14.827, -3.142, 22.004], [-12.164, -4.189, 22.004], [-14.344, -5.934, 22.004], [-7.156, 5.118, 24.251], [-4.493, 4.071, 24.251], [-9.336, 3.373, 24.251], [-6.673, 2.326, 24.251], [-8.37, -2.212, 24.251], [-8.853, 0.581, 24.251], [-10.55, -3.957, 24.251], [-11.033, -1.164, 24.251], [-12.73, -5.702, 24.251], [-13.213, -2.91, 24.251], [-15.393, -4.655, 24.251]]}, "structure_relaxed_by_DFT": {"cell_angstrom": [[-3.146, 3.839, 0.0], [-10.416, -11.518, 0.0], [0.0, 0.0, 29.751]], "elements": ["Mo", "Mo", "Mo", "Mo", "N", "N", "N", "N", "N", "N", "N", "N", "Mo", "Mo", "Mo", "Mo", "Mo", "Mo", "Mo", "Mo", "Mo", "Mo", "Mo", "Mo", "Mo", "Mo", "Mo", "Mo", "N", "N", "N", "N", "N", "N", "N", "N", "Mo", "Mo", "Mo", "Mo", "Mo", "Mo", "Mo", "Mo", "Mo", "Mo", "Mo", "Mo", "Mo", "Mo", "Mo", "Mo", "N", "N", "N", "N", "N", "N", "N", "N", "Mo", "Mo", "Mo", "Mo", "Mo", "Mo", "Mo", "Mo", "Mo", "Mo", "Mo", "Mo", "Pd", "Pd", "Pd", "Pd", "Pd", "Pd", "Pd", "Pd", "Pd", "Pd", "Pd", "Pd", "Pd", "Pd", "Pd", "Pd", "Pd", "Pd", "Pd", "Pd", "Pd", "Pd", "Pd", "Pd", "Pd", "Pd", "Pd", "Pd", "Pd", "Pd", "Pd", "Pd", "Pd", "Pd", "Pd", "Pd", "Pd", "Pd", "Pd", "Pd", "Pd", "Pd", "Pd", "Pd"], "positions_angstrom": [[-8.996, -7.499, 5.693], [-7.178, -3.659, 5.693], [-0.397, 0.18, 5.693], [-5.361, 0.18, 5.693], [-8.086, -5.582, 5.5], [-6.268, -1.743, 5.5], [-9.904, -9.421, 5.5], [-4.451, 2.096, 5.5], [-10.679, -6.705, 6.407], [-8.862, -2.866, 6.407], [-2.081, 0.973, 6.407], [-3.898, -2.866, 6.407], [-9.726, -4.809, 6.519], [-4.762, -4.809, 6.519], [-11.544, -8.648, 6.519], [-2.945, -0.969, 6.519], [-9.121, -9.79, 7.386], [-7.304, -5.95, 7.386], [-3.668, 1.728, 7.386], [-5.486, -2.111, 7.386], [-9.613, -7.211, 8.244], [-7.795, -3.372, 8.244], [-1.014, 0.467, 8.244], [-5.978, 0.467, 8.244], [-10.236, -4.564, 9.161], [-5.272, -4.564, 9.161], [-12.053, -8.403, 9.161], [-3.454, -0.724, 9.161], [-11.258, -6.432, 9.241], [-6.294, -6.432, 9.241], [-2.659, 1.246, 9.241], [-4.476, -2.593, 9.241], [-8.774, -7.596, 10.17], [-6.956, -3.756, 10.17], [-0.175, 0.083, 10.17], [-5.139, 0.083, 10.17], [-7.953, -5.634, 10.222], [-6.135, -1.795, 10.222], [-9.77, -9.474, 10.222], [-4.318, 2.044, 10.222], [-10.443, -6.772, 11.121], [-8.622, -2.96, 11.158], [-1.848, 0.903, 11.152], [-3.65, -2.938, 11.16], [-7.756, -8.092, 12.02], [-5.886, -4.269, 12.001], [-12.704, -8.077, 11.996], [-4.093, -0.415, 12.004], [-8.543, -5.368, 12.887], [-6.702, -1.531, 12.905], [-10.415, -9.131, 12.873], [-1.769, -1.486, 12.914], [-9.476, -7.275, 12.92], [-7.582, -3.523, 12.924], [-0.845, 0.379, 12.93], [-5.79, 0.348, 12.943], [-11.39, -5.446, 15.628], [-5.848, -5.534, 15.618], [-2.255, 2.36, 15.605], [-4.15, -1.582, 15.598], [-11.147, -6.464, 13.864], [-6.044, -6.657, 13.943], [-2.424, 1.152, 13.986], [-4.251, -2.761, 13.974], [-8.662, -7.553, 14.749], [-6.588, -3.978, 14.716], [-13.444, -7.641, 14.712], [-4.802, 0.021, 14.716], [-9.423, -5.074, 15.493], [-7.065, -1.566, 15.489], [-10.727, -9.073, 15.494], [-2.21, -1.394, 15.492], [-7.232, 5.076, 17.414], [-4.451, 4.046, 17.366], [-9.433, 3.524, 17.52], [-6.923, 2.348, 17.603], [-8.555, -2.16, 17.579], [-9.061, 0.664, 17.38], [-10.52, -3.962, 17.585], [-11.096, -1.13, 17.484], [-12.445, -5.917, 17.475], [-13.065, -3.193, 17.343], [-15.502, -4.769, 17.566], [-5.098, 2.55, 19.682], [-5.575, 5.283, 19.734], [-7.33, 0.817, 19.759], [-7.778, 3.633, 19.769], [-9.477, -0.889, 19.75], [-9.952, 1.89, 19.716], [-11.63, -2.683, 19.725], [-12.093, 0.128, 19.767], [-13.783, -4.487, 19.682], [-11.094, -5.521, 19.758], [-13.302, -7.248, 19.718], [-6.113, 3.807, 21.92], [-3.45, 2.76, 21.92], [-8.293, 2.062, 21.92], [-5.63, 1.014, 21.92], [-10.473, 0.316, 21.92], [-7.81, -0.731, 21.92], [-12.653, -1.429, 21.92], [-9.99, -2.476, 21.92], [-14.832, -3.174, 21.92], [-12.17, -4.221, 21.92], [-14.349, -5.966, 21.92], [-7.162, 5.086, 24.166], [-4.499, 4.039, 24.166], [-9.342, 3.341, 24.166], [-6.679, 2.294, 24.166], [-8.375, -2.243, 24.166], [-8.858, 0.549, 24.166], [-10.555, -3.988, 24.166], [-11.038, -1.196, 24.166], [-12.735, -5.733, 24.166], [-13.218, -2.941, 24.166], [-15.398, -4.686, 24.166]]}, "notes_on_the_results": {"warnings": ["To fit the cell, the film's area is enlarged by over 5%. The metal's surface energy is that strained film's. The comparison with measurements used unstrained ones, so it doesn't test this one.", "The work to part, the contact angle and any cap on the work of adhesion are the strained film's too. A thick film or a drop would shed the strain, and its values would need a less strained cell.", "By PET-MAD's energies of known phases, these two would react, by 0.05 eV an atom. This is their contact before any new phase has grown."]}, "run_times": ["search of a film's placings with PET-MAD (116 atoms): 65 s on 16 vCPUs (AMD EPYC).", "r²SCAN+rVV10 relaxation of a slab, 5 runs (44 to 116 atoms): 133 to 575 s each on 16 vCPUs (AMD EPYC, Intel Xeon).", "r²SCAN+rVV10 relaxation of a metal's crystal and slab, 4 runs (8 atoms): 13 to 64 s each on 16 vCPUs (AMD EPYC, Intel Xeon)."]}